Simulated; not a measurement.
{"formula": "MnS2", "space_group": "Pnnm", "property": "plasma frequency and Fermi velocity", "method": {"name": "r²SCAN", "program": "The DFT code and BoltzTraP2 26.3.1", "known_error": "In our tests on 28 metals, its plasma frequencies missed the measured ones by 13% in the median and were mostly too high, most of all in the magnets Fe and FeSn, at 1.7 and 2.6 times the measured."}, "notes": ["BoltzTraP2 interpolated the bands from 798 irreducible k-points. The sums over the Fermi surface are at 300 K, without spin–orbit coupling. The plasma frequency is Drude's, unscreened. All electrons are taken to have one mean free path λ, which isn't calculated. Correlations that make electrons heavier are left out.", "These are the figures of the magnetic order that is given, and can change much with that order.", "The remaining notes are on the crystal's structure and ground state.", "Without a U, r²SCAN can turn an insulating sulfide or selenide with moments into a metal, as r²SCAN did GaV₄S₈ in our tests, though most such metals had no gap in HSE06 either.", "r²SCAN can give a metal moments that are too large, or that the real one lacks, and can choose the wrong order.", "r²SCAN's large moments on Mn made several metals' volumes over 5% too large in our tests."], "values": {"plasma_frequency_eV": 3.05, "rms_fermi_velocity_1e5_m_per_s": 5.12, "resistivity_times_mean_free_path_1e-16_ohm_m2": 28.3, "lowest_plasma_frequency_eV": 2.41, "highest_plasma_frequency_eV": 3.48, "resistivity_times_mean_free_path_along_best_axis_1e-16_ohm_m2": 22.2, "resistivity_times_mean_free_path_along_worst_axis_1e-16_ohm_m2": 41.9, "spin_polarisation_of_current_percent": 93}, "structure": {"cell": {"a": 5.058, "b": 5.936, "c": 3.481}, "sites": [["Mn", "2a", 0, 0, 0], ["S", "4g", 0.223, 0.3685, 0]], "relaxed_in": "r²SCAN", "starting_structure": "a calculated one from the Materials Project"}, "ground_state": {"method": "r²SCAN", "program": "dft", "energy_above_hull_meV_per_atom": 160, "magnetic_order": "ferromagnetic"}, "notes_on_the_results": {"notes": ["The plasma frequency is 3.48 eV along b, 3.17 along c and 2.41 along a, with a root mean square of 3.05.", "The resistivity times λ is 22.2 × 10⁻¹⁶ Ω m² along b, 27.0 along c and 41.9 along a, with a harmonic mean of 28.3.", "The mean plasma frequency is 3.00 eV for the majority spin and 0.57 eV for the minority spin, which add in squares. In these sums the two spins have 0.23 and 0.01 states per eV and atom, with root-mean-square velocities of 5.13 and 4.97 × 10⁵ m/s. With one relaxation time, the current's spin polarisation is 93%, in favour of the majority spin.", "The remaining notes are on the crystal's structure and ground state.", "The crystal lies 160 meV per atom above another structure of this formula, one built by analogy with a form of VS₂, in space group P-3m1."]}, "run_times": {"this_property": ["r²SCAN single point with band energies, 5 runs (6 atoms, 840 k-points, spin-polarised): from 13 s (bands at 320 k-points) to 29 s (bands at 798 k-points) on 16 vCPUs (AMD EPYC), summing to 93 s.", "BoltzTraP2, band interpolation and Boltzmann transport, 3 runs (6 atoms, 8 bands): from 6 s (315 irreducible k-points) to 8 s (798 irreducible k-points) on 4 vCPUs (Intel Xeon), summing to 22 s.", "Together these used 26 vCPU-minutes."]}}